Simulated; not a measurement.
{"formula": "SrCuSb", "space_group": "P6_3/mmc", "property": "point defect", "of": {"defect": "Sn on Sb's site"}, "method": {"name": "HSE06 supercell at one k-point, with the atoms held where r²SCAN+rVV10 left them after a search in PBEsol, and corrected for its size", "program": "VASP 6.6.1, with our DFT code for the band gap and the permittivities, and pydefect 0.10.1 for the correction", "known_error": "Only two deep acceptors' levels were checked, which were 0.06 and 0.13 eV deeper than measured; those tests had no host whose gap r²SCAN closes."}, "notes": ["A shallow level's depth isn't the hybrid's own, since the model takes its mass and permittivity from the study in r²SCAN."], "caution": "Some of these results are doubtful; see the notes after them.", "structure": {"cell": {"a": 4.494, "c": 8.806}, "sites": [["Sr", "2a", 0, 0, 0], ["Cu", "2c", "1/3", "2/3", 0.25], ["Sb", "2d", "1/3", "2/3", 0.75]], "relaxed_in": "r²SCAN+rVV10", "starting_structure": "a calculated one from the Materials Project"}, "values": {"host_band_gap_eV": 0.4, "stable_charges": [0, -1], "transition_levels": [{"charges": "0/-1", "above_valence_band_eV": 0.0, "below_conduction_band_eV": 0.4, "kind": "shallow acceptor"}]}, "ground_state": {"method": "r²SCAN+rVV10", "program": "our DFT code", "energy_above_hull_meV_per_atom": 0, "magnetic_order": "none"}, "notes_on_the_results": {"notes": ["Charges from +1 to −1 were calculated, in a supercell of 48 atoms whose images lie 11.8 Å apart. There, at one mean-value k-point, away from Γ, VASP relaxed eight defect structures with PBEsol, and then, with r²SCAN+rVV10, the best at each charge that the defect held. A relaxation stops, often at its first step in the second functional, once it is predicted to gain under 4 meV more in the first or 8 meV in the second, and that gain is counted. One that runs out of steps may have up to 50 meV left. The size correction (after Kumagai and Oba) uses a static permittivity of 16.2 to 18.4 by axis. That permittivity may not be converged.", "VASP then ran HSE06 on two of the defect's structures and on the perfect cell, with the atoms held. Those are the states that were stable in r²SCAN or might become so, and the hybrid hasn't tested any other charge. The valence-band top is the perfect cell's highest level, moved by r²SCAN's step from its k-point to the true top, and the gap of 0.4 eV is HSE06's by our DFT code. Spin–orbit coupling is left out, and may narrow that gap by up to a few tenths of an eV.", "As the Fermi level rises through the gap, the defect's charge goes from 0 to −1. (0/−1) is shallow: no deeper state of its hole was found, and a hydrogen-like model with a calculated band mass of 0.18 free-electron masses binds it by under 0.01 eV. No positive state was found to be stable in the gap.", "Counting from the valence-band top, the study from r²SCAN+rVV10's energies, in the same gap, has (0/−1) shallow, under 0.01 eV from the valence-band top by a hydrogen-like model.", "At a charge of −1, it has 3 Cu at 2.58 Å and 6 Sr at 3.37 Å, where Sb had 3 Cu at 2.59 Å and 6 Sr at 3.40 Å.", "With so narrow a gap in r²SCAN the bands are far from parabolic, so the band mass is rough, and so is a shallow level's depth. Only the nearest neighbours are listed, so longer bonds may be left out.", "In r²SCAN+rVV10 the crystal's bands meet or nearly do, so its step to the valence-band top is rough.", "The remaining notes are on the crystal's structure and ground state.", "In r²SCAN+rVV10, a gap as narrow as this crystal's is often half the real one, or less.", "Spin–orbit coupling takes the ground state's density of states at the Fermi level from 0.00 to 0.09 per eV per atom."]}, "run_times": {"this_property": ["Our DFT code, r²SCAN single point, 2 runs (6 atoms): 6 s (75 k-points) and 8 s (405 k-points) on 4 vCPUs (AMD EPYC).", "Our DFT code, r²SCAN single point with band energies, 4 runs (6 atoms, 196 k-points): from 8 s (bands at 12 k-points) to 12 s (bands at 77 k-points) on 4 vCPUs (AMD EPYC), summing to 36 s.", "Our DFT code, HSE06 single point with band energies, 2 runs (6 atoms, 108 k-points): 23 s (bands at 1 k-point) and 45 s (bands at 3 k-points) on 16 vCPUs (AMD EPYC).", "Our DFT code, r²SCAN DFPT Γ-point phonons, permittivity and Born charges with their ground state (6 atoms, 405 k-points, 1,372-point k-mesh for the density and further k-points of its own for the field's response): 2.2 min on 16 vCPUs (AMD EPYC).", "pydefect, finite-size charge corrections, 8 runs: 2 to 3 s each on 4 vCPUs (AMD EPYC), summing to 20 s.", "Its runs, timed or not, include those on the perfect crystal, and the semilocal search for the defect's structures."]}}